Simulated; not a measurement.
{"material": "amorphous Sr₄₇Si₃₇Ta₁₆ oxide", "family": "silicate, aluminate and oxynitride glasses", "design": {"Al": 0, "Mg": 0, "Sr": 47, "La": 0, "Y": 0, "Sc": 0, "Ta": 16, "Ti": 0, "nitrogen": 0}, "nominal_atomic_percent": {"Sr": 18.01, "Si": 14.18, "Ta": 6.13, "O": 61.69}, "method": "A learned potential (a NEP fitted to r²SCAN) cooled 16 melts of about 400 atoms from 3554 K at 7 K/ps in LAMMPS. Anions were kept from pairing in the melts, and any percentage of N in the name is of the anions. The densities and neighbours are the potential's, at 300 K, over the 16 that stayed amorphous. The mean coordination counts the anions around a cation, which lie within 2.1 Å of Si, 3.3 Å of Sr and 2.6 Å of Ta. The neighbours are counted in the same way. The rest are means over small cells, which the potential quenched faster. r²SCAN in the DFT code relaxed the atoms without spin, in a cell whose volume the potential had set, and HSE06 was run on the result. A gap lies between a cell's highest filled and lowest empty levels at Γ, so tail and defect states count. The formation energy is from the elements' crystals and O₂ and N₂ molecules, with no correction. The quench is many orders of magnitude faster than any real melt's, and the glass has no hydrogen or pores, so a deposited film may be denser or lighter. This composition may crystallise or unmix when it is really melted.", "check_against_measurements": {"summary": "This method's density was compared with 56 measurements on bulk silicate, aluminate and oxynitride glasses, of which 23 were new after the potential's last refit. It was 4% low on average and 11% low at worst, in the only glass with Ta, and a change between two glasses was off by 3.7% (root mean square). Only one glass had Ti, and every one with nitrogen also had Mg, Sr, Sc, Y or La. The number density is the same quantity over the known mean mass, so it has the same errors. No deposited film was compared, and nor was any gap, formation energy or coordination number.", "properties": {"density": {"bar": "met", "least_change_taken_as_resolved": "8%"}, "number density": {"bar": "met", "least_change_taken_as_resolved": "8%"}}}, "density_g_per_cm3": {"mean": 4.444, "standard_error": 0.015}, "atoms_per_nm3": {"mean": 65.743, "standard_error": 0.206}, "mean_coordination": {"mean": 5.699, "standard_error": 0.015}, "formation_energy_ev_per_atom": {"mean": -3.145, "standard_error": 0.004}, "r2scan_gap_ev": {"mean": 3.825, "standard_error": 0.122}, "hse06_gap_ev": {"mean": 4.924, "standard_error": 0.129}, "each_glass_density_g_per_cm3": [4.401, 4.521, 4.428, 4.437, 4.403, 4.524, 4.365, 4.354, 4.524, 4.495, 4.53, 4.415, 4.467, 4.419, 4.398, 4.423], "neighbours": {"Si": {"O": {"number": 4.001, "distance_angstrom": 1.639}}, "Sr": {"O": {"number": 7.065, "distance_angstrom": 2.667}}, "Ta": {"O": {"number": 5.617, "distance_angstrom": 2.0}}}, "small_cells": {"asked": 6, "relaxed": 6, "with_hse06": 6, "whose_relaxation_ended_early": 0, "with_crystalline_order": 0}, "run_times": ["a learned potential's quench at 7 K/ps in LAMMPS, 4 melts to a run, 4 runs (399 to 403 atoms): 3,798 to 4,725 s each on 4 vCPUs (AMD EPYC).", "a learned potential's quench of 6 small cells in LAMMPS (78 atoms): 138 s on 4 vCPUs (Intel Xeon).", "r²SCAN relaxation, 6 runs (78 to 84 atoms): 33 to 142 s each on 16 vCPUs (AMD EPYC, Intel Xeon).", "r²SCAN single point, 6 runs (78 to 84 atoms): 6 to 18 s each on 16 vCPUs (AMD EPYC, Intel Xeon).", "HSE06 single point, 6 runs (78 to 84 atoms): 13 to 56 s each on 16 vCPUs (AMD EPYC, Intel Xeon)."]}